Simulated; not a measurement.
{"material": "amorphous Nb₅₅Si₃₈Bi₇ oxide", "family": "optical oxide films and glasses", "design": {"base": "Nb", "second": "Bi", "second_percent": 7, "third": "Si", "third_percent": 38, "fourth": null, "fourth_percent": 0}, "nominal_atomic_percent": {"Bi": 2.16, "Nb": 16.98, "O": 69.14, "Si": 11.73}, "method": "One cell of this glass, which learned potentials quenched from the melt and DFT then relaxed. One cell's values scatter about the glass's. Springs kept the hot anions from pairing. So fast a quench leaves more disorder than a real glass has, and the composition may really crystallise or unmix. VASP then calculated the cells in r²SCAN+rVV10 at one k-point, without spin. A cell counts as relaxed if no force is over 0.15 eV/Å. A learned potential proposes how the ions follow a strain or a field, and directions in which it slides are pinned. That can leave one cell's modulus a fifth too high. The moduli are Voigt's averages, an upper bound. Neighbours are counted within 1.32 times the cation's usual distance to its three nearest anions, and their means are over the cations. The mean bond length averages each kind of bond's median. The formation energy is from the elements' crystals and molecules, whose runs had their own cutoff and k-meshes, with no correction. The electrons' responses are plain r²SCAN's. The spectrum is of independent electrons on a finer mesh, with the empty bands raised by HSE06's shift. Tauc's line is fitted where α is 30,000 to 200,000 per cm, and no gap is given where it ends well below the cells' lowest transitions. The index is at 633 nm, from ε∞ in a finite field, with that spectrum's dispersion.", "check_against_measurements": {"summary": "Against measurements on dense films and bulk glasses of oxides and oxynitrides, this method's mean error, and its root-mean-square error in a change, were: density 1% low and 5% (45 cases); Young's modulus 18% low and 21% (29 cases); index 1% high and 3% (34 cases); dielectric constant κ 3% low and 37% (76 cases); Tauc gap 13% low and 23% (31 cases, and 1 with no value). Over amorphous materials of all sorts, they were 1% high and 2% for 50 bond lengths, and 1% high and 13% for 53 coordination numbers. No formation energy or thermal conductivity was compared.", "properties": {"density": {"bar": "met", "least_change_taken_as_resolved": "12%"}, "Young's modulus": {"bar": "missed, with an error in a change of 21% (23% among films), against a bar of 11% and 64% for predicting no change", "least_change_taken_as_resolved": "26%"}, "refractive index": {"bar": "missed, with an error in a change of 4.1% among films, against a bar of 3.5% and 19% for predicting no change", "least_change_taken_as_resolved": "7%"}, "dielectric constant κ": {"bar": "missed, with an error in a change of 37% (45% among films), against a bar of 15% and 90% for predicting no change", "least_change_taken_as_resolved": "57%"}, "Tauc gap": {"bar": "missed, with an error in a change of 23%, against a bar of 9% and 39% for predicting no change", "least_change_taken_as_resolved": "26%"}, "mean bond length": {"bar": "missed, with an error in a change of 2.7% among films, against a bar of 2% and 22% for predicting no change", "least_change_taken_as_resolved": "4%"}, "mean coordination number": {"bar": "missed, with an error in a change of 13% (15% among films), against a bar of 10% and 69% for predicting no change", "least_change_taken_as_resolved": "17%"}}}, "atoms_in_the_cell": {"Bi": 2, "Nb": 18, "O": 72, "Si": 12}, "density_g_per_cm3": 3.66, "youngs_modulus_gpa": 49.488, "mean_coordination": 4.75, "mean_bond_length_angstrom": 1.859, "formation_energy_ev_per_atom": -2.803, "static_dielectric_constant": 12.152, "refractive_index": 1.884, "tauc_gap_ev": 4.48, "bulk_modulus_gpa": 24.939, "shear_modulus_gpa": 21.162, "electronic_dielectric_constant": 3.404, "hse06_gap_between_levels_at_gamma_ev": 4.326, "failures": [], "structure_from_the_learned_potential": {"cubic_cell_side_angstrom": 11.808, "positions_angstrom": {"Bi": [[2.962, 9.159, 11.155], [8.114, 8.433, 6.888]], "Nb": [[10.163, 1.035, 6.45], [8.48, 9.981, 10.419], [2.645, 2.58, 6.47], [6.867, 11.7, 7.794], [11.16, 11.512, 10.932], [10.378, 1.337, 2.621], [4.415, 4.745, 7.624], [0.016, 2.945, 8.982], [10.196, 5.133, 7.001], [1.206, 11.36, 8.157], [8.274, 1.322, 11.689], [2.892, 10.69, 5.433], [7.319, 6.571, 10.98], [4.546, 0.889, 0.192], [7.519, 3.232, 8.45], [9.813, 8.943, 3.679], [1.017, 10.439, 2.222], [4.978, 7.633, 5.57]], "O": [[9.398, 9.39, 5.398], [8.737, 3.13, 0.389], [0.694, 11.181, 0.406], [10.001, 1.349, 4.561], [11.739, 5.41, 2.74], [10.668, 4.906, 0.371], [7.913, 11.075, 0.552], [6.605, 8.082, 5.044], [10.13, 2.584, 7.474], [2.976, 2.059, 0.152], [9.237, 0.153, 10.344], [5.26, 5.805, 6.424], [11.761, 1.039, 9.468], [8.411, 1.153, 2.147], [6.442, 1.365, 0.348], [0.434, 10.399, 9.504], [7.128, 1.882, 7.307], [8.15, 6.239, 0.888], [4.201, 10.969, 11.667], [10.33, 0.882, 0.577], [2.427, 9.535, 1.582], [4.665, 8.641, 9.992], [11.53, 4.767, 8.246], [4.204, 5.405, 1.768], [6.863, 10.292, 6.702], [4.405, 11.343, 4.518], [5.207, 4.15, 3.776], [10.96, 3.052, 2.279], [2.696, 4.518, 6.878], [10.374, 3.303, 10.163], [6.525, 6.149, 2.866], [1.404, 3.326, 10.177], [8.433, 4.618, 7.471], [3.53, 2.529, 8.251], [7.72, 8.41, 11.223], [2.712, 0.206, 9.142], [5.189, 8.196, 7.434], [4.43, 0.723, 2.136], [0.109, 0.41, 2.715], [1.668, 10.692, 4.093], [4.877, 1.408, 10.148], [10.268, 9.877, 11.189], [9.951, 6.884, 7.045], [11.649, 11.805, 6.813], [0.918, 2.517, 7.261], [6.651, 7.009, 9.206], [3.119, 2.608, 4.588], [10.749, 4.827, 5.186], [3.388, 4.61, 11.275], [2.577, 0.609, 6.427], [6.571, 11.227, 2.983], [8.931, 9.288, 8.821], [8.456, 7.978, 2.827], [7.812, 2.235, 9.981], [3.209, 7.211, 0.113], [5.893, 4.024, 8.734], [9.199, 10.667, 2.885], [4.269, 6.618, 4.094], [5.727, 1.687, 4.202], [10.687, 7.302, 4.193], [3.626, 8.967, 5.35], [1.269, 3.941, 0.929], [4.99, 0.28, 7.785], [11.463, 9.281, 2.611], [4.801, 3.137, 6.25], [8.845, 0.049, 7.181], [1.97, 10.041, 7.125], [8.537, 5.142, 10.393], [4.148, 6.223, 8.822], [9.098, 5.465, 3.244], [7.015, 11.01, 9.507], [5.616, 6.057, 11.511]], "Si": [[9.548, 4.171, 11.261], [2.289, 3.463, 11.561], [7.941, 11.37, 2.152], [5.295, 0.33, 3.429], [10.593, 5.736, 3.844], [4.757, 2.904, 4.647], [11.649, 4.344, 1.535], [4.054, 5.877, 0.236], [5.114, 7.561, 8.914], [8.04, 6.425, 2.472], [4.046, 1.094, 8.831], [5.033, 5.598, 3.12]]}}, "structure_relaxed_by_dft": {"cubic_cell_side_angstrom": 11.754, "positions_angstrom": {"Bi": [[2.956, 9.142, 11.097], [8.065, 8.41, 6.835]], "Nb": [[10.115, 1.05, 6.452], [8.409, 9.949, 10.378], [2.596, 2.556, 6.392], [6.8, 11.664, 7.742], [11.094, 11.468, 10.894], [10.324, 1.322, 2.632], [4.345, 4.704, 7.607], [0.007, 2.927, 8.93], [10.145, 5.16, 7.004], [1.181, 11.259, 8.15], [8.236, 1.353, 11.633], [2.888, 10.598, 5.437], [7.301, 6.537, 10.903], [4.534, 0.894, 0.195], [7.498, 3.239, 8.391], [9.804, 8.924, 3.652], [1.049, 10.404, 2.224], [4.958, 7.554, 5.522]], "O": [[9.361, 9.398, 5.356], [8.678, 3.154, 0.41], [0.688, 11.125, 0.405], [9.972, 1.372, 4.574], [11.72, 5.391, 2.766], [10.628, 4.925, 0.393], [7.877, 11.033, 0.548], [6.593, 7.989, 4.993], [10.013, 2.58, 7.527], [2.964, 2.048, 0.183], [9.191, 0.172, 10.275], [5.213, 5.741, 6.394], [11.694, 1.004, 9.42], [8.35, 1.178, 2.153], [6.408, 1.38, 0.353], [0.41, 10.296, 9.486], [7.072, 1.896, 7.251], [8.143, 6.203, 0.858], [4.214, 10.92, 11.582], [10.266, 0.894, 0.584], [2.476, 9.531, 1.576], [4.673, 8.621, 9.935], [11.464, 4.758, 8.261], [4.206, 5.314, 1.729], [6.792, 10.252, 6.651], [4.4, 11.254, 4.531], [5.245, 4.098, 3.758], [10.915, 3.035, 2.267], [2.636, 4.497, 6.828], [10.356, 3.254, 10.175], [6.505, 6.13, 2.826], [1.412, 3.27, 10.117], [8.365, 4.654, 7.402], [3.452, 2.533, 8.199], [7.643, 8.379, 11.177], [2.671, 0.206, 9.132], [5.162, 8.153, 7.369], [4.415, 0.681, 2.139], [0.124, 0.413, 2.719], [1.646, 10.615, 4.115], [4.846, 1.442, 10.093], [10.187, 9.834, 11.159], [9.942, 6.911, 7.038], [11.569, 11.71, 6.817], [0.844, 2.504, 7.175], [6.641, 6.98, 9.13], [3.118, 2.575, 4.523], [10.695, 4.81, 5.198], [3.377, 4.585, 11.172], [2.53, 0.606, 6.399], [6.564, 11.127, 2.991], [8.871, 9.261, 8.778], [8.442, 7.971, 2.789], [7.795, 2.251, 9.93], [3.21, 7.181, 0.115], [5.854, 3.993, 8.687], [9.233, 10.69, 2.854], [4.235, 6.533, 4.057], [5.734, 1.637, 4.206], [10.642, 7.29, 4.213], [3.586, 8.871, 5.296], [1.279, 3.944, 0.923], [4.92, 0.286, 7.733], [11.448, 9.218, 2.578], [4.756, 3.083, 6.229], [8.775, 0.057, 7.12], [2.014, 9.957, 7.138], [8.542, 5.126, 10.298], [4.114, 6.199, 8.783], [9.071, 5.461, 3.232], [6.961, 11.002, 9.467], [5.605, 6.012, 11.429]], "Si": [[9.522, 4.171, 11.223], [2.283, 3.445, 11.5], [7.921, 11.33, 2.149], [5.286, 0.285, 3.431], [10.561, 5.723, 3.855], [4.76, 2.86, 4.622], [11.611, 4.337, 1.548], [4.047, 5.837, 0.212], [5.097, 7.528, 8.858], [8.021, 6.416, 2.442], [3.992, 1.108, 8.792], [5.029, 5.534, 3.083]]}}, "run_times": ["melt and quench on the learned potential PET-MAD-S 1.6 (with VASP's single points, to correct its pressure), 6 runs (97 to 104 atoms): 6,384 to 11,569 s each on 4 vCPUs (AMD EPYC).", "r²SCAN+rVV10 relaxation in VASP, 6 runs (97 to 104 atoms): 627 to 2,889 s each on 16 vCPUs (AMD EPYC, Intel Xeon).", "r²SCAN response to a field in VASP, with no result: 6,718 s on 16 vCPUs (Intel Xeon).", "r²SCAN+rVV10 elastic constants in VASP, 6 runs (97 to 104 atoms): 944 to 1,423 s each on 16 vCPUs (AMD EPYC, Intel Xeon).", "HSE06 levels in VASP, 4 runs (97 to 104 atoms): 254 to 413 s each on 16 vCPUs (AMD EPYC, Intel Xeon).", "r²SCAN optical spectrum in VASP, 4 runs (97 to 104 atoms): 914 to 1,332 s each on 16 vCPUs (AMD EPYC).", "r²SCAN response to a field in VASP, 3 runs (97 to 104 atoms): 3,254 to 6,627 s each on 16 vCPUs (AMD EPYC).", "r²SCAN response to a field in VASP (again, by damped steps, as the Born charges had missed their sum rule), 2 runs (97 to 100 atoms): 4,919 to 4,959 s each on 16 vCPUs (AMD EPYC).", "r²SCAN+rVV10 force constants in VASP, 3 runs (97 to 104 atoms): 721 to 1,517 s each on 16 vCPUs (AMD EPYC, Intel Xeon)."]}